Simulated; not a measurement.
{"formula": "C9H18ClNO2", "space_group": "P2_1", "property": "electric field gradients and quadrupole couplings", "method": {"name": "r²SCAN+rVV10", "program": "dft", "known_error": "In our tests on 74 crystals, 83 quadrupole couplings of various elements lay typically 10% from the measured ones, and within 25% four times in five, though small ones can be far off."}, "notes": ["The gradients are for atoms at rest. Vzz is the tensor's principal value of largest size. A coupling is the size of eQVzz/h, for the isotope's tabulated quadrupole moment Q (Stone, IAEA, INDC(NDS)-0833, 2021). A site's number counts its element's sites in the structure's order.", "Our tests had no ²H, and no ¹⁴N in a molecule. Where water or a CH₃, NH₃ or NH₄ group turns, a measured coupling is an average, and can be far smaller.", "The remaining notes are on the crystal's structure and ground state.", "In a crystal of molecules, the gap in r²SCAN+rVV10 was typically 35 to 45% narrower than by G₀W₀ in our tests."], "caution": "Some of these results are doubtful; see the notes after them.", "structure": {"cell": {"a": 5.361, "b": 8.876, "c": 11.067, "beta": 102.89}, "sites": [["C", "2a", 0.036, 0, 0.0618], ["C", "2a", 0.0438, 0.9453, 0.9324], ["C", "2a", 0.1103, 0.0725, 0.8527], ["C", "2a", 0.1228, 0.0292, 0.7165], ["C", "2a", 0.1263, 0.8611, 0.6987], ["C", "2a", 0.3561, 0.1153, 0.6912], ["C", "2a", 0.3682, 0.1491, 0.905], ["C", "2a", 0.3774, 0.6446, 0.7006], ["C", "2a", 0.4219, 0.2331, 0.7936], ["H", "2a", 0.0265, 0.4119, 0.8829], ["H", "2a", 0.0383, 0.659, 0.1556], ["H", "2a", 0.0517, 0.5686, 0.3465], ["H", "2a", 0.0937, 0.5958, 0.9421], ["H", "2a", 0.1401, 0.3955, 0.1135], ["H", "2a", 0.1405, 0.254, 0.5551], ["H", "2a", 0.1865, 0.8552, 0.9392], ["H", "2a", 0.2241, 0.0369, 0.1126], ["H", "2a", 0.2598, 0.1013, 0.498], ["H", "2a", 0.2887, 0.3276, 0.77], ["H", "2a", 0.296, 0.5803, 0.7664], ["H", "2a", 0.2696, 0.6192, 0.6071], ["H", "2a", 0.3633, 0.2228, 0.9835], ["H", "2a", 0.4536, 0.2485, 0.5536], ["H", "2a", 0.3846, 0.777, 0.1952], ["H", "2a", 0.4207, 0.1208, 0.2902], ["H", "2a", 0.5155, 0.0377, 0.6947], ["H", "2a", 0.5149, 0.063, 0.9368], ["O", "2a", 0.0665, 0.2858, 0.3309], ["O", "2a", 0.362, 0.8033, 0.7246], ["N", "2a", 0.299, 0.1841, 0.5657], ["Cl", "2a", 0.195, 0.8761, 0.4148]], "relaxed_in": "r²SCAN+rVV10", "starting_structure": "a measured one from the Crystallography Open Database"}, "values": {"sites": {"C1": {"Vzz_1e21_V_per_m2": 0.53, "asymmetry": 0.26}, "C2": {"Vzz_1e21_V_per_m2": -0.5, "asymmetry": 0.79}, "C3": {"Vzz_1e21_V_per_m2": 1.24, "asymmetry": 0.31}, "C4": {"Vzz_1e21_V_per_m2": -0.87, "asymmetry": 0.36}, "C5": {"Vzz_1e21_V_per_m2": -3.56, "asymmetry": 1.0}, "C6": {"Vzz_1e21_V_per_m2": 3.29, "asymmetry": 0.42}, "C7": {"Vzz_1e21_V_per_m2": 0.44, "asymmetry": 0.94}, "C8": {"Vzz_1e21_V_per_m2": 5.03, "asymmetry": 0.14}, "C9": {"Vzz_1e21_V_per_m2": 0.85, "asymmetry": 0.8}, "H1": {"Vzz_1e21_V_per_m2": 2.84, "asymmetry": 0.02, "isotope": "2H", "quadrupole_coupling_size_MHz": 0.196, "highest_NQR_line_MHz": 0.148}, "H2": {"Vzz_1e21_V_per_m2": 2.69, "asymmetry": 0.0, "isotope": "2H", "quadrupole_coupling_size_MHz": 0.186, "highest_NQR_line_MHz": 0.14}, "H3": {"Vzz_1e21_V_per_m2": 2.68, "asymmetry": 0.03, "isotope": "2H", "quadrupole_coupling_size_MHz": 0.186, "highest_NQR_line_MHz": 0.14}, "H4": {"Vzz_1e21_V_per_m2": 2.81, "asymmetry": 0.03, "isotope": "2H", "quadrupole_coupling_size_MHz": 0.194, "highest_NQR_line_MHz": 0.147}, "H5": {"Vzz_1e21_V_per_m2": 2.69, "asymmetry": 0.02, "isotope": "2H", "quadrupole_coupling_size_MHz": 0.186, "highest_NQR_line_MHz": 0.14}, "H6": {"Vzz_1e21_V_per_m2": 2.63, "asymmetry": 0.02, "isotope": "2H", "quadrupole_coupling_size_MHz": 0.182, "highest_NQR_line_MHz": 0.137}, "H7": {"Vzz_1e21_V_per_m2": 2.7, "asymmetry": 0.03, "isotope": "2H", "quadrupole_coupling_size_MHz": 0.187, "highest_NQR_line_MHz": 0.141}, "H8": {"Vzz_1e21_V_per_m2": 2.85, "asymmetry": 0.02, "isotope": "2H", "quadrupole_coupling_size_MHz": 0.197, "highest_NQR_line_MHz": 0.149}, "H9": {"Vzz_1e21_V_per_m2": 2.67, "asymmetry": 0.01, "isotope": "2H", "quadrupole_coupling_size_MHz": 0.184, "highest_NQR_line_MHz": 0.139}, "H10": {"Vzz_1e21_V_per_m2": 2.67, "asymmetry": 0.02, "isotope": "2H", "quadrupole_coupling_size_MHz": 0.185, "highest_NQR_line_MHz": 0.14}, "H11": {"Vzz_1e21_V_per_m2": 2.77, "asymmetry": 0.1, "isotope": "2H", "quadrupole_coupling_size_MHz": 0.191, "highest_NQR_line_MHz": 0.148}, "H12": {"Vzz_1e21_V_per_m2": 2.75, "asymmetry": 0.09, "isotope": "2H", "quadrupole_coupling_size_MHz": 0.19, "highest_NQR_line_MHz": 0.147}, "H13": {"Vzz_1e21_V_per_m2": 2.78, "asymmetry": 0.0, "isotope": "2H", "quadrupole_coupling_size_MHz": 0.192, "highest_NQR_line_MHz": 0.144}, "H14": {"Vzz_1e21_V_per_m2": 2.57, "asymmetry": 0.02, "isotope": "2H", "quadrupole_coupling_size_MHz": 0.178, "highest_NQR_line_MHz": 0.134}, "H15": {"Vzz_1e21_V_per_m2": 2.79, "asymmetry": 0.01, "isotope": "2H", "quadrupole_coupling_size_MHz": 0.193, "highest_NQR_line_MHz": 0.145}, "H16": {"Vzz_1e21_V_per_m2": 2.74, "asymmetry": 0.06, "isotope": "2H", "quadrupole_coupling_size_MHz": 0.189, "highest_NQR_line_MHz": 0.145}, "H17": {"Vzz_1e21_V_per_m2": 2.62, "asymmetry": 0.06, "isotope": "2H", "quadrupole_coupling_size_MHz": 0.181, "highest_NQR_line_MHz": 0.139}, "H18": {"Vzz_1e21_V_per_m2": 2.7, "asymmetry": 0.01, "isotope": "2H", "quadrupole_coupling_size_MHz": 0.187, "highest_NQR_line_MHz": 0.141}, "O1": {"Vzz_1e21_V_per_m2": -14.8, "asymmetry": 0.03, "isotope": "17O", "quadrupole_coupling_size_MHz": 9.18, "highest_NQR_line_MHz": 2.75}, "O2": {"Vzz_1e21_V_per_m2": 15.4, "asymmetry": 0.39, "isotope": "17O", "quadrupole_coupling_size_MHz": 9.54, "highest_NQR_line_MHz": 2.78}, "N": {"Vzz_1e21_V_per_m2": 2.09, "asymmetry": 0.04, "isotope": "14N", "quadrupole_coupling_size_MHz": 1.03, "highest_NQR_line_MHz": 0.783}, "Cl": {"Vzz_1e21_V_per_m2": -2.83, "asymmetry": 0.03, "Vzz_axis": "at 77° to the line to its nearest atom, an H", "isotope": "35Cl", "quadrupole_coupling_size_MHz": 5.6, "highest_NQR_line_MHz": 2.8}}}, "ground_state": {"method": "r²SCAN+rVV10", "program": "dft", "energy_above_hull_meV_per_atom": 107, "magnetic_order": "none"}, "notes_on_the_results": {"notes": ["Among the atoms of Cl, Vzz lies along 2 different directions.", "By Löwdin's projections, Cl's p orbital along the axis of Vzz holds 1.94 electrons, and the two across it 1.88 each on average. These counts move charge from anions to cations, so they compare only between sites with like neighbours, and to about 0.03 electron. In our tests an imbalance of under 0.2 electron followed the gradient poorly.", "Where the asymmetry is near 1, Vzz's sign and axis say little.", "The remaining notes are on the crystal's structure and ground state.", "Its volume ends 5% smaller than in the measured structure from which it began. The calculation leaves out thermal and zero-point expansion."]}, "run_times": {"this_property": ["r²SCAN+rVV10 single point with electric field gradients (62 atoms, 84 k-points): 28 s on 16 vCPUs (AMD EPYC).", "r²SCAN+rVV10 single point (62 atoms, 84 k-points): 43 s on 16 vCPUs (AMD EPYC).", "Together these used 19 vCPU-minutes."]}}